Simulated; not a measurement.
{"property": "core-level binding energies and their shifts (XPS)", "surface": "bare Pt(111)", "species": "What this step leaves on the surface.", "step": "Dissociative adsorption, on bare Pt(111): Ti(NMe₂)₄ dissociates at its bond to NMe₂", "equation": "Ti(NMe₂)₄ → Ti(NMe₂)₃* + NMe₂*", "notation": "A star marks what is bound to the surface. NMe₂ is dimethylamido.", "molecules": ["Ti(NMe₂)₄, tetrakis(dimethylamido)titanium (TDMAT)"], "structure_from": "r²SCAN+rVV10 in our DFT code relaxed it, after a search with a learned potential. In that functional the step's energy is -3.60 eV, where a negative one is downhill. That doesn't show that the step occurs, and the product may have lower forms.", "series": ["Core levels after a step on several surfaces: Ti(NMe₂)₄ dissociates at its bond to NMe₂, changing the surface", "Core levels after a step on bare Pt(111): M(NMe₂)₄ dissociates at its bond to NMe₂, changing the central atom M", "Core levels after a step on bare Pt(111): TiL₄ dissociates at its bond to L, changing the ligand L", "Core levels after a step on bare Pt(111): Ti(NMe₂)₄ loses one NMe₂ after another, the first as it arrives from the gas, changing the number of ligands already lost"], "slab": "The slab was cut from the bulk crystal, with 4 atomic layers. The lowest 2 are held at the bulk's places. Here its cell has 64 Pt, Ti, 8 C, 4 N and 24 H in all, on 1.07 nm², which makes 0.94 of the added species per nm².", "definition": "A binding energy is the energy that takes one electron out of that atom's core shell, with the other electrons relaxed and the nuclei held, as in the main line of an X-ray photoelectron spectrum (XPS). It counts from the Fermi level. For a shift from a gas, the clean face's work function is added. A shift is this line less the other, so that a positive one is a higher binding energy. Its initial-state part is the change in the depth of the shell's Kohn–Sham level without a hole, and its final-state part is the rest, which is negative where the hole is better screened. Satellites, multiplets and vibrations are left out.", "method": "Plane-wave PAW DFT in VASP 6.6.1, in r²SCAN, RPBE and PBEsol, all on that one structure, with a cutoff of 450 eV, real-space projectors, Gaussian smearing of 0.15 eV, a Γ-centred 3×3 mesh, and the Coulomb kernel cut off across the vacuum. The PAW files are Pt, Ti_sv, C, N_GW and H. Each energy is the difference of two self-consistent total energies, with and without the hole (ΔSCF). The hole is spherical and has no spin, and the rest of the core is frozen. The runs have no spin. The electron goes to the Fermi level. Our own classical correction, for a charge and its mirror image with the calculated dipole, takes out the repulsion of the hole's periodic images. Charges are Bader's, from critic2, and count the hole's own. They're only a rough guide to a shift, since a hole makes its atom's basin swell, and the border between two atoms of one element moves easily. So a species' gain of Bader electrons overstates what the hole draws from the slab, most of all where its atom is bonded to the surface. A bond here is a distance within about 0.4 Å of the sum of two covalent radii.", "scale": "The calculation gives only differences, so each functional is made to match one measured line of each element, which no shift depends on: Ti 2p3/2 at 453.8 eV from the Fermi level in titanium (as given by the X-Ray Data Booklet); N 1s at 405.52 eV in NH3 gas (as given by Jana and Herbert, 2023); C 1s at 290.84 eV in CH4 gas (as given by Wang and Chong, 2025); Pt 4f7/2 at 71.07 eV from the Fermi level in platinum (as given by NIST Technical Note 1289).", "known_errors": "Our lab check was on faces of metals, clean and with atoms or small molecules. r²SCAN missed 19 measured shifts of the substrate's own top atoms by 0.07 eV on average, or 20% of their mean size (RPBE by 0.06 eV and PBEsol by 0.06 eV), and by 0.1 at most, and had the right sign in 15 of the 15 of 0.2 eV or more. It missed 34 binding energies by 0.20 eV on average, or 0.05% (RPBE by 0.26 eV and PBEsol by 0.27 eV), and by 0.7 at most. In a change of those from one species or surface to another it missed by 0.29 eV, or 23% of the changes' mean size. That met our own marks. It had no case like this one, with such a species on this sort of substrate, so these values' errors may be larger. A transition metal's own line in a compound is less sure: r²SCAN missed 6 measured shifts of Ti, Cr, Fe and Co between gases by 0.45 eV on average, or 18% (HSE06 by 0.30 eV). The scale of Ti is set in a metallic crystal, and carries over to other materials less well. On such scales r²SCAN's binding energies of gases were off from measurements by -0.1 to +0.1 eV for Sn, -1.2 to -0.3 eV for Ti, -1.1 to -0.3 eV for Cr, +0.3 to +0.4 eV for Fe and +0.2 to +0.9 eV for Co (at most 0.3%), and no other element was tested. A distance between such a line and another element's has that error too, and shifts between like compounds should be surer. On the molecules by which we chose the PAW files, r²SCAN's shifts differed on average from those of all-electron PySCF, whose whole core relaxes, by 0.09 eV for Ti (3%; 3 molecules; 0.10 eV in the final-state part alone), 0.04 eV for N (1%; 8 molecules; 0.02 eV in the final-state part alone), 0.05 eV for C (1%; 10 molecules; 0.03 eV in the final-state part alone) and 0.03 eV for Pt (2%; 3 molecules; 0.05 eV in the final-state part alone). In tests on Al, Cu or Ru, a line moved by 0.02 eV on average and 0.07 at most with the holes twice as far apart, at the same coverage (6 holes, in PBEsol); by 0.01 eV on average and 0.02 at most with a finer k-mesh (6 holes, in PBEsol); by 0.04 eV on average and 0.14 at most with a cutoff of 600 eV and exact projectors (6 holes, in r²SCAN). At the top of a tall species the holes' distance moved one by 0.11 eV. No thicker slab of a metal was tested. No shift of a surface species from a free molecule was checked against measurements, and such a one also has the error of the face's vacuum level. The lines are for this coverage, and include the field of the species in the other cells. In three PBEsol tests outside metals, a quarter of the coverage moved a line by 0.14 to 0.37 eV, or 14 to 27% of the species' change to the vacuum level. A line also depends on its structure: bonds 0.02 Å shorter moved one molecule's Hf 4f by 0.22 eV.", "doubts_on_the_structure": ["The program warned of the electronic state or energy of the lowest product (unconfirmed nonmagnetic state).", "Each line's atom is described by its bonds in the structure that was used."], "substrate": {"about": "Its own lines are of a hole in a supercell of 64 atoms of the bulk crystal, at the slab's calculated lattice. The scales' crystals have lattices of their own, so even a pure metal's line can differ a little from the one that sets its scale.", "binding_energy_eV": {"Pt 4f7/2": {"r²SCAN": 71.06, "RPBE": 71.06, "PBEsol": 71.06}}, "clean_face's_work_function_eV": {"r²SCAN": 5.79, "RPBE": 5.53, "PBEsol": 5.84}, "work_function_with_the_species_in_r²SCAN_eV": 3.41}, "lines": [{"line": "Ti 2p3/2", "atom": "Ti1", "which_is": "Ti in C6H18N3Ti, bonded to 3 N, and to 3 Pt of the surface", "atoms_like_it_with_itself": 1, "bond_lengths_ang": {"N": [1.91, 2.03, 2.04], "surface Pt": [2.42, 2.69, 2.7]}, "height_over_the_clean_face's_outermost_heavy_atom_ang": 2.2, "doubt": "So cases with and without spin compare poorly.", "binding_energy_eV": {"RPBE": 454.92, "PBEsol": 454.86}, "shifts": [{"from": "free Ti(NMe2)4's Ti bonded to 4 N", "eV": {"RPBE": 0.06, "PBEsol": 0.39}, "initial-state_part_in_r²SCAN_eV": 2.94, "final-state_part_in_r²SCAN_eV": -2.71}], "in_r²SCAN": {"bader_charge_without_and_with_the_hole_e": [1.88, 1.52], "species'_gain_of_bader_electrons_with_the_hole": 1.13, "correction_for_the_hole's_images_already_included_eV": 0.0}}, {"line": "N 1s", "atom": "N2", "which_is": "N in C2H6N, bonded to 2 C, and to 2 Pt of the surface", "atoms_like_it_with_itself": 1, "bond_lengths_ang": {"C": [1.47, 1.47], "surface Pt": [2.09, 2.18]}, "height_over_the_clean_face's_outermost_heavy_atom_ang": 1.8, "binding_energy_eV": {"r²SCAN": 398.47, "RPBE": 398.54, "PBEsol": 398.73}, "shifts": [{"from": "free Ti(NMe2)4's N bonded to 2 C and Ti", "eV": {"r²SCAN": 1.43, "RPBE": 1.31, "PBEsol": 1.56}, "initial-state_part_in_r²SCAN_eV": 4.42, "final-state_part_in_r²SCAN_eV": -2.99}], "in_r²SCAN": {"bader_charge_without_and_with_the_hole_e": [-0.97, -1.07], "species'_gain_of_bader_electrons_with_the_hole": 0.82, "correction_for_the_hole's_images_already_included_eV": 0.0}}, {"line": "C 1s", "atom": "C3", "which_is": "C in C2H6N, bonded to 3 H and N", "atoms_like_it_with_itself": 2, "bond_lengths_ang": {"H": [1.1, 1.1, 1.1], "N": [1.47]}, "height_over_the_clean_face's_outermost_heavy_atom_ang": 2.7, "binding_energy_eV": {"r²SCAN": 285.0, "RPBE": 285.0, "PBEsol": 284.97}, "shifts": [{"from": "free Ti(NMe2)4's C bonded to 3 H and N (the mean of 8 such atoms, at 290.83 eV in r²SCAN, which lie from 290.77 to 290.88)", "eV": {"r²SCAN": -0.04, "RPBE": -0.22, "PBEsol": 0.0}, "initial-state_part_in_r²SCAN_eV": 2.28, "final-state_part_in_r²SCAN_eV": -2.32}], "in_r²SCAN": {"bader_charge_without_and_with_the_hole_e": [0.34, -0.76], "species'_gain_of_bader_electrons_with_the_hole": 0.65, "range_of_the_like_atoms'_initial-state_shifts_from_this_one_eV": [0.0, 0.1], "correction_for_the_hole's_images_already_included_eV": -0.01}}, {"line": "N 1s", "atom": "N4", "which_is": "N in C6H18N3Ti, bonded to 2 C and Ti, and to Pt of the surface", "atoms_like_it_with_itself": 2, "bond_lengths_ang": {"C": [1.47, 1.47], "Ti": [2.04], "surface Pt": [2.16]}, "height_over_the_clean_face's_outermost_heavy_atom_ang": 2.4, "binding_energy_eV": {"r²SCAN": 398.44, "RPBE": 398.46, "PBEsol": 398.61}, "shifts": [{"from": "free Ti(NMe2)4's N bonded to 2 C and Ti", "eV": {"r²SCAN": 1.39, "RPBE": 1.23, "PBEsol": 1.45}, "initial-state_part_in_r²SCAN_eV": 3.84, "final-state_part_in_r²SCAN_eV": -2.45}], "in_r²SCAN": {"bader_charge_without_and_with_the_hole_e": [-1.14, -1.16], "species'_gain_of_bader_electrons_with_the_hole": 0.74, "correction_for_the_hole's_images_already_included_eV": -0.01}}, {"line": "N 1s", "atom": "N5", "which_is": "N in C6H18N3Ti, bonded to 2 C and Ti", "atoms_like_it_with_itself": 1, "bond_lengths_ang": {"C": [1.45, 1.45], "Ti": [1.91]}, "height_over_the_clean_face's_outermost_heavy_atom_ang": 3.7, "binding_energy_eV": {"r²SCAN": 397.77, "RPBE": 397.76, "PBEsol": 397.89}, "shifts": [{"from": "free Ti(NMe2)4's N bonded to 2 C and Ti", "eV": {"r²SCAN": 0.72, "RPBE": 0.52, "PBEsol": 0.72}, "initial-state_part_in_r²SCAN_eV": 2.53, "final-state_part_in_r²SCAN_eV": -1.81}], "in_r²SCAN": {"bader_charge_without_and_with_the_hole_e": [-1.25, -1.18], "species'_gain_of_bader_electrons_with_the_hole": 0.73, "correction_for_the_hole's_images_already_included_eV": -0.07}}, {"line": "C 1s", "atom": "C6", "which_is": "C in C6H18N3Ti, bonded to 3 H and N", "atoms_like_it_with_itself": 6, "bond_lengths_ang": {"H": [1.09, 1.1, 1.1], "N": [1.47]}, "height_over_the_clean_face's_outermost_heavy_atom_ang": 2.9, "binding_energy_eV": {"r²SCAN": 285.24, "RPBE": 285.22, "PBEsol": 285.16}, "shifts": [{"from": "free Ti(NMe2)4's C bonded to 3 H and N (the mean of 8 such atoms, at 290.83 eV in r²SCAN, which lie from 290.77 to 290.88)", "eV": {"r²SCAN": 0.2, "RPBE": 0.0, "PBEsol": 0.19}, "initial-state_part_in_r²SCAN_eV": 2.34, "final-state_part_in_r²SCAN_eV": -2.14}], "in_r²SCAN": {"bader_charge_without_and_with_the_hole_e": [0.29, -0.79], "species'_gain_of_bader_electrons_with_the_hole": 0.61, "range_of_the_like_atoms'_initial-state_shifts_from_this_one_eV": [-0.26, 0.3], "correction_for_the_hole's_images_already_included_eV": -0.02}}, {"line": "Pt 4f7/2", "atom": "Pt7", "which_is": "surface Pt bonded to 9 Pt, and to N and Ti of the species", "atoms_like_it_with_itself": 2, "bond_lengths_ang": {"Pt": "2.73 to 2.98", "species N": [2.16], "species Ti": [2.69]}, "height_over_the_clean_face's_outermost_heavy_atom_ang": 0.2, "binding_energy_eV": {"r²SCAN": 71.43, "RPBE": 71.36, "PBEsol": 71.36}, "shifts": [{"from": "the substrate's own line", "eV": {"r²SCAN": 0.37, "RPBE": 0.3, "PBEsol": 0.3}, "initial-state_part_in_r²SCAN_eV": 0.25, "final-state_part_in_r²SCAN_eV": 0.12}], "in_r²SCAN": {"bader_charge_without_and_with_the_hole_e": [0.01, 0.06], "correction_for_the_hole's_images_already_included_eV": 0.0}}, {"line": "Pt 4f7/2", "atom": "Pt8", "which_is": "surface Pt bonded to 9 Pt, and to Ti of the species", "atoms_like_it_with_itself": 1, "bond_lengths_ang": {"Pt": "2.74 to 2.92", "species Ti": [2.42]}, "height_over_the_clean_face's_outermost_heavy_atom_ang": 0.2, "binding_energy_eV": {"r²SCAN": 71.38, "RPBE": 71.31, "PBEsol": 71.28}, "shifts": [{"from": "the substrate's own line", "eV": {"r²SCAN": 0.32, "RPBE": 0.25, "PBEsol": 0.22}, "initial-state_part_in_r²SCAN_eV": -0.08, "final-state_part_in_r²SCAN_eV": 0.4}], "in_r²SCAN": {"bader_charge_without_and_with_the_hole_e": [-0.33], "correction_for_the_hole's_images_already_included_eV": 0.0}}, {"line": "Pt 4f7/2", "atom": "Pt9", "which_is": "surface Pt bonded to 9 Pt, and to N of the species", "atoms_like_it_with_itself": 2, "bond_lengths_ang": {"Pt": "2.73 to 2.96", "species N": [2.18]}, "height_over_the_clean_face's_outermost_heavy_atom_ang": 0.2, "binding_energy_eV": {"r²SCAN": 71.22, "RPBE": 71.16, "PBEsol": 71.17}, "shifts": [{"from": "the substrate's own line", "eV": {"r²SCAN": 0.15, "RPBE": 0.1, "PBEsol": 0.1}, "initial-state_part_in_r²SCAN_eV": 0.03, "final-state_part_in_r²SCAN_eV": 0.12}], "in_r²SCAN": {"bader_charge_without_and_with_the_hole_e": [0.09, 0.13], "range_of_the_like_atoms'_initial-state_shifts_from_this_one_eV": [0.0, 0.22], "correction_for_the_hole's_images_already_included_eV": 0.0}}], "agreement_of_the_functionals": {"shifts_whose_sign_they_agree_on": 5, "shifts_whose_sign_they_disagree_on": 0, "other_shifts_within_0.1_eV_of_zero_in_one_or_more": 4, "their_mean_span": "0.18 eV, or 34% of the shifts' mean size"}, "clean_face's_top_atoms'_binding_energies_in_r²SCAN_eV": ["Pt bonded to 9 Pt, 0.0 Å deep: 70.72", "Pt bonded to 12 Pt, 2.3 Å deep: 71.01"], "structure": {"about": "In Å, with z along the outward normal. The atoms with lines are numbered, and the rest of the species and the slab's nearest atoms follow.", "cell_ang": [[11.102, 0.0, 0.0], [-5.551, 9.615, 0.0], [0.0, 0.0, 23.0]], "atoms": ["Ti1 0.00 0.00 0.00", "N2 3.61 -2.64 -0.40", "C3 2.66 -3.29 0.51", "N4 1.59 1.26 0.22", "N5 -0.08 -1.19 1.50", "C6 1.56 2.62 0.75", "Pt7 1.50 1.13 -1.93", "Pt8 -0.02 -1.37 -2.00", "Pt9 2.78 -1.41 -2.00", "C -0.57 -2.55 1.58", "C 0.12 -0.59 2.80", "H 0.13 -3.19 2.13", "H -1.54 -2.59 2.10", "H -0.70 -2.97 0.57", "H 0.40 0.46 2.72", "H 0.92 -1.10 3.36", "H -0.79 -0.65 3.42", "C 4.73 -2.17 0.42", "H 4.35 -1.62 1.29", "H 5.32 -3.02 0.77", "H 5.40 -1.50 -0.15", "H 3.17 -4.10 1.05", "H 1.81 -3.70 -0.03", "H 2.29 -2.55 1.23", "C -2.83 0.19 0.67", "N -1.74 1.04 0.17", "C -1.87 2.36 0.80", "H -2.75 -0.82 0.27", "H -3.80 0.60 0.37", "H -2.77 0.15 1.77", "H -1.15 3.06 0.40", "H -2.87 2.76 0.60", "H -1.74 2.26 1.89", "C 2.75 0.57 0.81", "H 2.75 -0.47 0.52", "H 3.69 1.02 0.45", "H 2.70 0.66 1.91", "H 0.78 3.21 0.27", "H 1.39 2.59 1.84", "H 2.51 3.12 0.56", "Pt 4.15 -3.77 -2.07", "Pt -1.48 1.11 -1.96", "Pt 5.63 -1.28 -2.29", "Pt 1.31 -3.77 -2.25", "Pt -2.76 -1.36 -2.21", "Pt 0.02 3.51 -2.18", "Pt 6.91 1.12 -2.22", "Pt 4.22 1.11 -2.19", "Pt -1.40 -3.73 -2.15", "Pt 2.81 3.53 -2.19", "Pt 1.47 -0.54 -4.26", "Pt -1.31 -0.50 -4.40", "Pt 2.80 -2.91 -4.45", "Pt 0.02 -2.88 -4.46", "Pt 2.77 1.87 -4.42", "Pt -2.82 3.49 -2.19", "Pt 0.04 1.84 -4.33", "Pt 4.17 -0.52 -4.45", "Pt -4.13 -3.73 -2.19"]}, "run_times": ["the ground state of a slab in VASP, in PBEsol and then RPBE and then r²SCAN (101 atoms): 2,346 s on 16 vCPUs (Intel Xeon).", "a core hole of a slab in VASP, in PBEsol and then RPBE and then r²SCAN, 9 runs (101 atoms): 1,681 to 3,706 s each on 16 vCPUs (AMD EPYC, Intel Xeon)."]}